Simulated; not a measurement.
{"formula": "RbPdVS4", "space_group": "I4/mcm", "property": "refractive index and optical absorption", "method": {"name": "r²SCAN+rVV10 by independent particles, moved to HSE06's gap, without excitons, local fields, phonons or spin–orbit coupling", "program": "dft", "known_error": "In our tests on 54 crystals with direct gaps over 1.2 eV, it missed the refractive index measured below the gap by 3% on average, while Abbe numbers were about a quarter too high, and absorption near the edge was often only half the measured."}, "notes": ["The onsets share the error of HSE06's gap. In our tests on nine compounds of Pd, Pt or Ir without moments, none an oxide, fluoride or chloride, HSE06 missed the measured gap by 0.3 eV on average, either way.", "Coordinates of k are in the reciprocal axes of the conventional cell.", "The remaining notes are on the crystal's structure and ground state.", "The gap in r²SCAN+rVV10 is typically 20 to 30% too narrow, by our tests."], "structure": {"cell": {"a": 8.245, "c": 11.448}, "sites": [["Rb", "4a", 0, 0, 0.25], ["Pd", "4d", 0, 0.5, 0], ["V", "4b", 0, 0.5, 0.25], ["S", "16l", 0.1477, 0.6477, 0.1375]], "relaxed_in": "r²SCAN+rVV10", "starting_structure": "a calculated one from the Open Quantum Materials Database"}, "values": {"refractive_index_at_long_wavelengths": 2.33, "electronic_permittivity": 5.41, "refractive_index_at_589_nm": 2.58, "refractive_index_at_589_nm_by_polarisation": {"across c": 2.29, "along c": 3.08}, "birefringence_at_long_wavelengths": 0.518, "birefringence_at_589_nm": 0.789, "abbe_number": null, "onset_of_direct_absorption_at_1_per_μm_eV": 2.73, "onset_above_band_gap_eV": 0.52, "onset_of_direct_absorption_at_10_per_μm_eV": 2.81, "direct_absorption_at_589_nm_per_μm": 0, "efficiency_of_an_ideal_solar_cell_0.5_μm_thick_by_direct_absorption_percent": 8.4}, "ground_state": {"method": "r²SCAN+rVV10", "program": "dft", "energy_above_hull_meV_per_atom": 0, "magnetic_order": "none"}, "notes_on_the_results": {"notes": ["Every transition is moved up by 0.84 eV, which makes the least direct gap 2.31 eV, as in HSE06. The band gap in HSE06 is 2.20 eV, and without phonons nothing is absorbed between the two.", "The transition across r²SCAN+rVV10's least direct gap, at the zone-boundary point k = (0.5, 0.5, 0), is forbidden or nearly so: its Kane energy 2|p|²/m is under 0.01 eV. The first transition at that point whose mean Kane energy is 1 eV or more lies 1.32 eV higher.", "Direct absorption that is under 1 per μm, but can still matter in a thick piece, begins at the least direct gap of 2.31 eV.", "The polarisations' onsets lie close together: their spread, from where one reaches 1 per μm to where all do, is 0.05 eV.", "Up to 9 eV, the mean ε₂, smoothed by 0.1 eV, has 5 peaks, of which the lowest in energy and the most prominent are 6.1 at 3.0 eV, 8.6 at 4.3 eV, 6.8 at 5.4 eV and 4.4 at 7.4 eV.", "The mean index rises by 0.3558 from 656 to 486 nm, for an Abbe number of 4.4, which doesn't count, since the crystal absorbs at or near those wavelengths.", "Sunlight (AM1.5G) offers 10.6 mA/cm² above the band gap of 2.20 eV, of which a film 500 nm thick on a mirror, with no reflection at its front, absorbs 4.9 by direct transitions. With only the radiative loss of a perfect absorber with that gap, a film's efficiency would be 8.4%."]}, "run_times": {"this_property": ["HSE06 single point with band energies (14 atoms, 75 k-points, bands at 4 k-points): 28 s on 16 vCPUs (AMD EPYC).", "r²SCAN+rVV10 single point with independent-particle optics (14 atoms, 75 k-points, 154 bands, k·p interpolation between the k-points): 77 s on 4 vCPUs (Intel Xeon).", "r²SCAN+rVV10 single point with independent-particle optics (14 atoms, 75 k-points, 1 k-point for the optics, 42 empty bands): 38 s on 4 vCPUs (Intel Xeon).", "Together these used 15 vCPU-minutes."]}}